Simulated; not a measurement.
{"formula": "Rb6O2BrCl", "space_group": "Cmmm", "property": "effective masses", "method": {"name": "r²SCAN+rVV10 without spin–orbit coupling or phonons, as the bare bands' conductivity masses, averaged over each edge's carriers at 300 K", "program": "The DFT code and BoltzTraP2 26.3.1"}, "notes": ["A carrier's mass is the harmonic mean over directions.", "The distance to the next band is the least at one k-point, among the states within 0.1 eV of the edge."], "caution": "Some of these results are doubtful; see the notes after them.", "values": {"electron_mass_mₑ": 0.39, "electron_masses_by_direction_mₑ": {"along b": 0.38, "along a": 0.38, "along c": 0.4}, "electron_density_of_states_mass_mₑ": 0.38, "effective_density_of_conduction_states_at_300_K_per_cm3": 5.8e+18, "conduction_bottom_at": "Γ", "distance_to_the_next_conduction_band_eV": 1.46, "hole_mass_mₑ": 1.6, "hole_masses_by_direction_mₑ": {"along a": 0.72, "along b": 3.7, "along c": 4.5}, "hole_density_of_states_mass_mₑ": 3.4, "effective_density_of_valence_states_at_300_K_per_cm3": 1.6e+20, "valence_top_at": "Γ", "distance_to_the_next_valence_band_eV": 0.0}, "structure": {"cell": {"a": 10.551, "b": 10.544, "c": 5.56}, "sites": [["Rb", "4e", 0.25, 0.25, 0], ["Rb", "4h", 0.3156, 0, 0.5], ["Rb", "4j", 0, 0.1912, 0.5], ["O", "4f", 0.25, 0.25, 0.5], ["Br", "2a", 0, 0, 0], ["Cl", "2b", 0.5, 0, 0]], "relaxed_in": "r²SCAN+rVV10", "starting_structure": "a calculated one, made by putting other elements into a structure from the Materials Project or the Crystallography Open Database and relaxing it with the learned potential PET-OMat"}, "ground_state": {"method": "r²SCAN+rVV10", "program": "dft", "energy_above_hull_meV_per_atom": 30, "magnetic_order": "none"}, "notes_on_the_results": {"notes": ["The gap of these bands, 0.96 eV, is well under HSE06's with spin–orbit coupling, 1.85, so their edges may be other states than the real ones, or have other shapes.", "The remaining notes are on the crystal's structure and ground state.", "At its size, the gap in r²SCAN+rVV10 is typically 20 to 40% too narrow, by our tests, and can be under half the real one."], "on_the_method": {"known_error": "These bands' gap is far from HSE06's, which our tests don't cover, and a light band's mass can then be off by a factor of two or more."}}, "run_times": {"this_property": ["r²SCAN+rVV10 single point with band energies, 6 runs (10 atoms, 72 k-points): from 5 s (bands at 215 k-points) to 20 s (bands at 320 k-points) on 16 vCPUs, summing to 68 s.", "BoltzTraP2, band interpolation and Boltzmann transport (10 atoms, 5 bands, 723 irreducible k-points): 17 s on 4 vCPUs (Intel Xeon).", "Together these used 19 vCPU-minutes."]}}